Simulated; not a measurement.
{"formula": "Zr4CSb2P", "space_group": "P-3m1", "property": "Bader charges", "method": {"name": "r²SCAN, with Bader's analysis of the density", "program": "our DFT code", "known_error": "In our tests on over 100 crystals, our DFT code's and VASP's mean charges of an element differed by 0.01 e in the median, and by about 0.3 e at most, in perchlorates, where our DFT code's match a calculation with all the electrons."}, "notes": ["Sites are numbered by element in the order of the structure's list, and are given only where an element's atoms differ by 0.05 e or more.", "A Bader charge is not an oxidation state: in a salt it's usually smaller, and in an alloy it also counts how the atoms share the space.", "Our own script averages the atoms' charges, and gives any maximum of the density on a bond between two like atoms of a non-metal or metalloid to those atoms.", "Electrons between the atoms, as in an electride, count as an atom's unless the density has a maximum there.", "The values leave out spin–orbit coupling."], "values": {"mean_charges_e": {"Zr": 1.62, "C": -2.18, "Sb": -1.22, "P": -1.86}, "charges_of_unlike_sites_e": {"Zr1": 1.69, "Zr2": 1.55}, "mean_basin_volumes_Å3": {"Zr": 14.3, "C": 17.1, "Sb": 30.1, "P": 22.6}}, "structure": {"cell": {"a": 3.65, "c": 13.624}, "sites": [["Zr", "2d", "1/3", "2/3", 0.0873], ["Zr", "2d", "1/3", "2/3", 0.3929], ["C", "1a", 0, 0, 0], ["Sb", "2d", "1/3", "2/3", 0.7577], ["P", "1b", 0, 0, 0.5]], "relaxed_in": "r²SCAN", "starting_structure": "a calculated one from the Open Quantum Materials Database"}, "ground_state": {"method": "r²SCAN", "program": "our DFT code", "energy_above_hull_meV_per_atom": 75, "magnetic_order": "none"}, "run_times": {"this_property": ["Our DFT code, r²SCAN single point with Bader charges (8 atoms, 784 k-points): 19 s on 4 vCPUs (AMD EPYC)."]}}